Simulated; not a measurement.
{"formula": "Ac2PaPuN6", "space_group": "P2_1/c", "property": "orbital make-up of the electronic states", "method": {"name": "r²SCAN, with Löwdin's projections of the states", "program": "our DFT code", "known_error": "In our tests on 61 crystals, our DFT code and VASP agreed within 0.05 eV on a centre and 1 point on a share nine times in ten, but another choice of orbitals often changes a share by 10 to 60% of itself, and typically moves a centre by 0.1 eV, or by 0.3 for an early metal's d and 0.7 for a metal's p."}, "notes": ["Our DFT code projects the states on free atoms' orbitals, made orthogonal by Löwdin's method, and our own script averages over energy, so counts and shares are approximate.", "A shell's centre is the mean energy of the middle 80% of its filled states, over all its element's atoms, and its marks are the means around their 10% and 90% points. Its count includes its share of the bonds, so a formally empty shell has one too.", "What a shell has below the lowest energy that is counted, as in the 2s bands of N, O and F, is left out, so its count can be short.", "Energies are from the valence-band top, and states are counted down to −12 eV. A shell may have gaps between its marks, so its centre is a mean and needn't be a level. Weight in a distant band can pull a mark far out, and the centre too.", "In reality the 5f states of Pa and Pu are much changed by spin–orbit coupling and by correlation, which are left out, so their figures are only a rough guide.", "The shares of the highest filled and the lowest empty state are means over any states that are degenerate with them. Those within 0.3 eV can differ, since a flatter band nearby can outweigh that state.", "The rest of the states lies in shells that aren't named, such as most elements' outer s, or in no orbital, as between the atoms. Most metals' empty p shells aren't projected on, so their neighbours' counts and shares take in part of that weight.", "The d shells of Ac, Pa and Pu are wide enough to take in part of the neighbours' states, so their weight in the filled states can be too high.", "The f shell of Ac is empty in the free atom, so its count is mixed in from other states, and its weight in the filled states depends much on the projection.", "The remaining notes are on the crystal's structure and ground state.", "Few compounds of Pa have been made, so a missing competing phase is likelier than usual.", "A partly filled 5f shell has several states in r²SCAN, and a calculation can end in one that is up to 0.1 eV per atom above the lowest, with another gap and another ranking of the magnetic orders.", "r²SCAN puts the filled 5f levels of plutonium too high and the empty ones too low, so the real gap may be much wider than r²SCAN's.", "The ground state's band edges weren't searched for again with spin–orbit coupling, so its gap with that may be too wide. The ground state's two gaps alone don't show whether spin–orbit coupling has inverted the bands.", "With spin–orbit coupling a gap in r²SCAN is usually too narrow, unless the bands are inverted, so it needn't be nearer the real one than the gap without.", "r²SCAN can choose the wrong magnetic order, or give one to a crystal that really has none."], "caution": "The crystal's structure or ground state is in some doubt; see the notes after the results.", "values": {"filled_shells": {"Ac 6d": {"electrons_per_atom": 1.2, "centre_eV": -2.55, "lower_mark_eV": -6.9, "upper_mark_eV": -0.9}, "Ac 5f": {"electrons_per_atom": 0.4, "centre_eV": -2.16, "lower_mark_eV": -7.6, "upper_mark_eV": -0.6}, "Pa 6d": {"electrons_per_atom": 1.9, "centre_eV": -3.1, "lower_mark_eV": -6.7, "upper_mark_eV": -1.5}, "Pa 5f": {"electrons_per_atom": 1.7, "centre_eV": -1.74, "lower_mark_eV": -4.7, "upper_mark_eV": -0.6}, "Pu 6d": {"electrons_per_atom": 1.8, "centre_eV": -3.28, "lower_mark_eV": -5.4, "upper_mark_eV": -2.0}, "Pu 5f": {"electrons_per_atom": 5.0, "centre_eV": -1.78, "lower_mark_eV": -3.0, "upper_mark_eV": -0.8}, "N 2p": {"electrons_per_atom": 3.7, "centre_eV": -2.16, "lower_mark_eV": -3.7, "upper_mark_eV": -0.6}}, "shares_within_0.3_eV_of_the_valence_band_top_percent": {"N 2p": 72, "Pu 5f": 9, "Pa 5f": 4, "Ac 5f": 3, "Ac 6d": 3, "Pa 6d": 1, "Pu 6d": 1, "the rest": 8}, "shares_within_0.3_eV_of_the_conduction_band_bottom_percent": {"Pu 5f": 77, "N 2p": 8, "Pa 5f": 4, "Ac 6d": 4, "Pa 6d": 4, "Ac 5f": 1, "the rest": 1}, "shares_of_the_highest_filled_state_percent": {"N 2p": 66, "Pu 5f": 15, "Ac 5f": 4, "Ac 6d": 2, "Pa 5f": 1, "the rest": 12}, "shares_of_the_lowest_empty_state_percent": {"Pu 5f": 83, "Pa 6d": 7, "N 2p": 4, "Ac 6d": 3, "Pa 5f": 2, "the rest": 1}}, "structure": {"cell": {"a": 6.092, "b": 6.056, "c": 10.5, "beta": 125.17}, "sites": [["Ac", "4e", 0.2558, 0.0199, 0.7508], ["Pa", "2a", 0, 0, 0], ["Pu", "2d", 0.5, 0, 0.5], ["N", "4e", 0.1843, 0.0118, 0.2576], ["N", "4e", 0.2771, 0.7129, 0.0383], ["N", "4e", 0.322, 0.2297, 0.0397]], "relaxed_in": "r²SCAN", "starting_structure": "a calculated one from the Alexandria database"}, "ground_state": {"method": "r²SCAN", "program": "our DFT code", "energy_above_hull_meV_per_atom": 0, "magnetic_order": "antiferromagnetic"}, "notes_on_the_results": {"notes": ["The remaining notes are on the crystal's structure and ground state.", "The ground state's moments on plutonium are the spins alone, without the orbital moments that spin–orbit coupling brings. The real moments on plutonium, and their order, may be quite different, or they may vanish."]}, "run_times": {"this_property": ["Our DFT code, r²SCAN single point with density of states (40 atoms, 45 k-points, 324-point k-mesh for the density of states, spin-polarised): 8.0 min on 16 vCPUs (Intel Xeon)."]}}